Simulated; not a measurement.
{"formula": "SrPd2SnAs", "space_group": "P4/nmm", "property": "plasma frequency and Fermi velocity", "method": {"name": "r²SCAN", "program": "The DFT code and BoltzTraP2 26.3.1", "known_error": "In our tests on 28 metals, its plasma frequencies missed the measured ones by 13% in the median and were mostly too high, most of all in the magnets Fe and FeSn, at 1.7 and 2.6 times the measured."}, "notes": ["BoltzTraP2 interpolated the bands from 600 irreducible k-points. The sums over the Fermi surface are at 300 K, without spin–orbit coupling. The plasma frequency is Drude's, unscreened. All electrons are taken to have one mean free path λ, which isn't calculated. Correlations that make electrons heavier are left out."], "values": {"plasma_frequency_eV": 4.8, "rms_fermi_velocity_1e5_m_per_s": 6.57, "resistivity_times_mean_free_path_1e-16_ohm_m2": 14.8, "lowest_plasma_frequency_eV": 2.87, "highest_plasma_frequency_eV": 5.52, "resistivity_times_mean_free_path_along_best_axis_1e-16_ohm_m2": 11.2, "resistivity_times_mean_free_path_along_worst_axis_1e-16_ohm_m2": 42.4}, "structure": {"origin_choice": 2, "cell": {"a": 4.668, "c": 10.055}, "sites": [["Sr", "2c", 0.25, 0.25, 0.2666], ["Pd", "2a", 0.75, 0.25, 0], ["Pd", "2c", 0.25, 0.25, 0.6045], ["Sn", "2c", 0.25, 0.25, 0.8729], ["As", "2b", 0.75, 0.25, 0.5]], "relaxed_in": "r²SCAN", "starting_structure": "a calculated one from the Open Quantum Materials Database"}, "ground_state": {"method": "r²SCAN", "program": "dft", "energy_above_hull_meV_per_atom": 70, "magnetic_order": "none"}, "notes_on_the_results": {"notes": ["The plasma frequency is 5.52 eV in the ab plane and 2.87 along c, with a root mean square of 4.80. On their own k-mesh, these sums have 0.45 states per eV and atom at the Fermi level.", "The resistivity times λ is 11.2 × 10⁻¹⁶ Ω m² in the ab plane and 42.4 along c, with a harmonic mean of 14.8."]}, "run_times": {"this_property": ["r²SCAN single point with band energies (10 atoms, 196 k-points, bands at 50 k-points): 32 s on 4 vCPUs (Intel Xeon).", "r²SCAN single point with band energies, 6 runs (10 atoms, 196 k-points): from 7 s (bands at 243 k-points) to 50 s (bands at 320 k-points) on 16 vCPUs, summing to 3.0 min.", "BoltzTraP2, band interpolation and Boltzmann transport, 4 runs (10 atoms, 6 bands): from 6 s (50 irreducible k-points) to 8 s (600 irreducible k-points) on 4 vCPUs, summing to 28 s.", "Together these used 52 vCPU-minutes."]}}